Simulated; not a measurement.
{"formula": "Zr2Fe3Ir", "space_group": "R-3m", "property": "relaxed structure and formation energy", "method": {"name": "r²SCAN", "program": "dft", "known_error": "On magnetic metals in our tests, it missed measured formation enthalpies by 0.08 eV per atom and volumes by 2% on average. Its competing phases and elements may have used one too. Put on one zero, their energies agreed within 0.13 meV per atom in nine of ten, but about one magnetic run in fifty ended in another state."}, "notes": ["A learned potential took the relaxation's first steps, and DFT finished it. No distortion of lower symmetry was looked for, except any that an order of spins or orbitals brings, so the crystal may be unstable against one.", "The values with spin–orbit coupling rest on a further run, with no atom moved and the spins started along c. All the others leave it out.", "The hull is built from a list of measured and predicted phases of these elements, in the same method. Most of those were relaxed by a learned potential and then loosely by DFT, which in a few left the potential's cell as it was.", "In our tests the cohesive energies of 22 transition metals missed by 0.4 eV per atom on average, and a compound carries its elements' errors in proportion.", "The states at the Fermi level are averaged over about 0.1 eV.", "The formation energy is relative to ω-Zr (lower in r²SCAN than its usual form), ferromagnetic bcc Fe and fcc Ir.", "Our list of phases has no other structure of this formula, so none was compared.", "r²SCAN puts the magnetic metals Cr, Fe and Co too low in energy beside many of their compounds, so one that has been made can seem unstable, most of all where that element is among its competing phases. In our tests, the formation energies of CoSb, Co₂P, Zr₂Co, HfCo₂, FeGe, FeSi and Cr₃Si lay about 0.1 to 0.2 eV per atom above measured ones, but those of Pt's alloys with Cr or Fe (CrPt₃, FePt, FePt₃ and Fe₃Pt) lay about as far below.", "r²SCAN can give a metal moments that are too large, or that the real one lacks, and can choose the wrong order."], "structure": {"cell": {"a": 5.026, "c": 12.774}, "sites": [["Zr", "6c", 0, 0, 0.376], ["Fe", "9d", 0.5, 0, 0.5], ["Ir", "3a", 0, 0, 0]], "relaxed_in": "r²SCAN", "before_relaxation": {"source": "a calculated one from the Alexandria database", "space_group": "R-3m", "cell": {"a": 4.974, "c": 12.813}, "sites": [["Zr", "6c", 0, 0, 0.3772], ["Fe", "9d", 0.5, 0, 0.5], ["Ir", "3a", 0, 0, 0]]}}, "values": {"formation_energy_eV_per_atom": -0.431, "energy_above_hull_meV_per_atom": 0, "cohesive_energy_eV_per_atom": 5.85, "band_gap_eV": 0.0, "states_at_fermi_level_per_eV_per_atom": 0.68, "unenhanced_sommerfeld_coefficient_mJ_per_K2_per_mol_of_atoms": 1.61, "density_g_per_cm3": 9.67, "volume_Å3_per_atom": 15.52, "magnetic_order": "ferromagnetic", "kind_of_order_is_decided_in_this_method": true, "net_moment_μB_per_formula_unit": 6.64, "formation_energy_with_spin_orbit_eV_per_atom": -0.436, "band_gap_with_spin_orbit_eV": 0.0, "states_at_fermi_level_with_spin_orbit_per_eV_per_atom": 0.71, "dimensions_of_bonding": 3, "is_polar": false, "nearest_neighbours_Å": {"Fe–Fe": 2.51, "Fe–Ir": 2.58, "Zr–Ir": 2.95}, "neighbours": {"Zr": "3 Ir at 2.95 Å, 9 Fe (6 at 2.97 and 3 at 3.04 Å) and 4 Zr (3 at 3.10 and 1 at 3.17 Å)", "Fe": "4 Fe at 2.51 Å, 2 Ir at 2.58 Å and 6 Zr (4 at 2.97 and 2 at 3.04 Å) [icosahedron]", "Ir": "6 Fe at 2.58 Å and 6 Zr at 2.95 Å [icosahedron]"}, "lowest_mixture_of_other_formulas": [{"formula": "ZrFe2", "space_group": "Fd-3m", "share_of_atoms": 0.333, "formation_energy_eV_per_atom": -0.199, "structure_is_from": "the Materials Project"}, {"formula": "ZrFe5", "space_group": "F-43m", "share_of_atoms": 0.333, "formation_energy_eV_per_atom": -0.113, "structure_is_by_analogy": true}, {"formula": "ZrIr", "space_group": "Cmcm", "share_of_atoms": 0.333, "formation_energy_eV_per_atom": -0.972, "structure_is_from": "the Materials Project"}], "energy_above_that_mixture_meV_per_atom": -3}, "notes_on_the_results": {"notes": ["The relaxed crystal is itself among the listed phases, one from Alexandria."]}, "run_times": {"relaxation_and_ground_state": ["The learned potential PET-OMat, first guess at the structure, which DFT may not use (6 atoms): 8 s on 4 vCPUs (Intel Xeon).", "r²SCAN single point, 2 runs (6 atoms, spin-polarised): 16 s (100 k-points) and 28 s (8×8×8 k-mesh, light settings) on 4 vCPUs.", "r²SCAN relaxation, 4 runs (spin-polarised): from 7 s (6 atoms, 432 k-points, 7 steps) to 81 s (12 atoms, 242 k-points, 5 steps) on 16 vCPUs, summing to 2.4 min.", "r²SCAN single point, 5 runs: from 6 s (6 atoms, 8×8×8 k-mesh, light settings) to 30 s (6 atoms, 8×8×8 k-mesh, spin-polarised, light settings) on 4 vCPUs, summing to 81 s.", "r²SCAN single point, 7 runs (spin-polarised): from 10 s to 17 s (both of those: 12 atoms, 256 k-points, light settings) on 16 vCPUs, summing to 95 s.", "r²SCAN single point (24 atoms, 256 k-points, spin-polarised): 4 s on one H100 GPU.", "r²SCAN single point with band energies (6 atoms, 1,024 k-points, bands at 247 k-points, spin-polarised): 1.8 min on 4 vCPUs (AMD EPYC 7R43).", "r²SCAN single point with density of states (6 atoms, 6×6×6 k-mesh, 12×12×12 k-mesh for the density of states, spin-polarised): 12 s on 16 vCPUs (AMD EPYC).", "r²SCAN+SOC single point with density of states (6 atoms, 6×6×6 k-mesh, 12×12×12 k-mesh for the density of states): 52 s on 16 vCPUs (AMD EPYC).", "Together these used 96 vCPU-minutes and 4 s of an H100."]}}